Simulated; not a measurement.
{"title": "A matched pair for the selective deposition of Ru: Ru(EtCp)₂, with butanal as the inhibitor, on W(110) and on SiOCH", "precursor": "Ru(EtCp)₂ [bis(ethylcyclopentadienyl)ruthenium]", "inhibitor": "butanal", "co-reactant": "H₂ [hydrogen]", "series": ["Selective deposition: Ru(EtCp)₂ [bis(ethylcyclopentadienyl)ruthenium], after butanal, on two surfaces. The first is each member in turn, and the second is methylated amorphous SiO₂ (a model of SiOCH), with 2.8 Si–CH₃ and 1.4 OH per nm²", "Selective deposition: Ru(EtCp)₂ [bis(ethylcyclopentadienyl)ruthenium], after each inhibitor, on two surfaces. The first is bare W(110), and the second is methylated amorphous SiO₂ (a model of SiOCH), with 2.8 Si–CH₃ and 1.4 OH per nm²"], "method": "Plane-wave PAW DFT, on periodic slabs. Learned potentials quenched any glass and proposed the poses and paths, and r²SCAN+rVV10 refined the lowest, so it gives the structures, bond lengths and charges. The other functionals' energies are single points on those structures, with hybrids only where the slab has a gap. A lower pose or path may exist, and only a few sorts of first reaction were searched. On a layer those were up to three sorts at what is left of the surface, and one attack on the inhibitor.", "known_errors": "Such calculations failed our test of whether they predict a measured selectivity. A kinetic rule, which we fixed beforehand, turned their energies into a call of growth on one surface, on the other, or with no selectivity. It was right for 22 of 50 published cases (44%), where always saying “no selectivity” is right for 25. Of the 25 selective cases it got 6 and had 3 backwards, and it called 9 of the other 25 selective. Where all the functionals agreed it was right for 19 of 38. On 24 further cases it got 11, as does that same guess. This tests the slabs, the energies and that rule together, and says nothing of any one energy's accuracy. The simpler comparisons of rates that are given here weren't tested themselves, and neither they nor the methods' agreement should be read as a forecast of whether or where a film grows. Each surface is one small, ideal patch, which is taken to stay as it is. A rate is that of the most reactive site that was found, however scarce, so a face with few such sites can seem as reactive as one with many. Steps, grain boundaries, dirt, later reactions, the precursor's decomposition in the gas and the growth of nuclei are left out, so a ratio of first steps' rates isn't a film's selectivity. This method's transition states missed our check against measurements: r²SCAN+rVV10 put 18 of 19, mostly of small molecules on silicon and metals, lower against the gas than experiments do, and was off by 0.38 eV on average (76% of their mean size, or 3.7 decades in a rate at 250 °C), and rev-vdW-DF2 by 0.30 eV (59%). A second check judged r²SCAN+rVV10's mean errors by pass marks that we fixed beforehand. Its measurements are mostly of small molecules, and its desorptions mostly of weakly bound ones, near 200 K. The 55 free-energy barriers to desorption from metals were 22% off, mostly too high, which passes, but is no better than guessing one value for all (rev-vdW-DF2 was 30% off, mostly too low, and misses). Without Au and Ag r²SCAN+rVV10's error is 32%, which would miss. The 31 on bare oxides and graphite were 18% off, which passes (rev-vdW-DF2 was 29% off, and misses). The 20 prefactors of desorption were 1.5 decades off, mostly too high, which only just passes, but is no better than guessing one value for all. The 16 free-energy barriers to a first reaction on metals were 26% off, mostly too low, which misses (rev-vdW-DF2 was 26% off, mostly too low, and misses). The 14 free-energy barriers to a layer's decomposition on metals were 51% off, mostly too high, which misses, and is no better than guessing one value for all (rev-vdW-DF2 was 50% off, and misses). The worst was four times too high, in a perfect layer that left its fragments no free site, and 3 more layers gave no value. The 10 chances that a precursor reacts at a collision were 4.2 decades off, too high in 8, which misses, and is no better than guessing one value for all (rev-vdW-DF2 was 4.0 decades off, too high in 8, and misses). About half of those references are our estimates from the dose that saturates a face, whereas the calculation is for its best site. The 12 chances that H₂ or CH₄ reacts at a collision with a metal were 1.6 decades off, too high in 12, which passes (rev-vdW-DF2 was 1.0 decades off, too high in 10, and passes). The 43 full layers' densities were 27% off, which misses. On metals the outcome was right for 42 of 43 molecules that react on heating, and 18 of 27 that leave whole, which misses. Another 5 of its slowest cases hadn't ended. No rate was checked for a precursor of Mo, Ru or Hf, on a native oxide, or for any precursor on a layer. The SiOCH slab may not be in its lowest form. ", "definitions": "Energies are electronic ones, in eV, with no zero-point term. A binding energy, a top and a reaction energy count from the surface and the molecule apart, and are negative where they lie lower. A reaction's top is its highest saddle, or what stands in for one, and its products may lie higher still. Its barrier is that top above the whole molecule's bound state, as it's given. No barrier was searched between that state and the gas or a path's start, so the desorption barrier is taken as the binding's size. A reaction's values are those of the site where its path was followed, and its product may lie lower at another. A table of the fastest reaction's rates takes each method's own fastest at each temperature. But on a layer each reaction's way in from the gas was followed too, and gives the top where it's the harder step. A layer's loss counts from the intact layer, with any co-reactant apart. It's that of one of the better-held molecules, so a weaker one may go sooner, and the last ones later. A method that has no value for it is given r²SCAN+rVV10's in the fates. Those and the uptakes are a freshly dosed layer's, before any co-reactant. A star marks what is bound to the surface, and ·H a molecule or ligand that has taken up a hydrogen.", "rates": {"about": "Rates are by transition-state theory, from each named method's energies on r²SCAN+rVV10's structures, with a value for each temperature. The spread is the range of the methods' logarithms. rev-vdW-DF2 and optB88-vdW are close kin, so their agreement shows little. Gases are ideal, with their translation, rigid rotation, symmetry number and spin. Calculated vibrations are r²SCAN+rVV10's harmonic ones, of the whole molecule and of the surface's light atoms that it engages. A small imaginary one counts as real, and any under 50 cm⁻¹ is raised to that. Estimated vibrations come from a rule of ours, which turns a gas's rigid motions into soft vibrations and is fitted to calculated ones, so their prefactors are only typical ones. On 919 calculated states, most of them outside that fit, it misses the free energy's thermal part by 12% on average (about 13-fold in a rate at 280 °C), and by far more with bulky ligands, so it's shifted to match a like calculated state where there is one. For a bulky precursor that is bonded or reacting on an insulator's layer, that shift instead comes from fits of ours to how tightly its structure is held, made on about 4,000 calculated states. With each face left out in turn, they miss those states' thermal part by 5% on average (about threefold in a rate at 250 °C). They're less sure in the most crowded states, and at a top that is no saddle. On a conductor's layer the same fits are used, and are less sure, since they were made on insulators. They're corrected there by half of their mean miss on the clean face, for that precursor or else for others. Every site is taken to cover 0.2 nm², to match the calculated one, to ignore its neighbours and to trap each molecule that strikes it while it's empty. Desorption follows from that by detailed balance. “At once” marks a constant over kT/h, about 10¹³ s⁻¹, where this theory fails and no spread is given. A reaction's rate is how fast an unreacted site is converted for good, if that were its only reaction. A product can fall back until its by-product leaves, or until a further step uses it up, which is assumed to take a second. Only the time that a site spends unreacted is counted, so a rate can exceed that step's. A layer's group that leaves as a molecule counts as lost only once it's in the gas. An H atom that splits off an arriving molecule on a metal is assumed not to return. The rate includes the wait for a molecule, so it can't exceed the collisions, and methods that all reach that limit may still differ on the barrier. Tunnelling, other conformers and a weakly bound molecule's free gliding are left out, so the spread isn't the whole error. These are single steps on an ideal face, and not rates of growth.", "celsius": [150, 250, 350], "pressures_Pa": {"precursor": 10, "inhibitor": 100, "co-reactant": 100}}, "surfaces": {"W(110)": {"is": "bare W(110)", "work_function_eV": {"r²SCAN+rVV10": 4.99}}, "SiOCH": {"is": "methylated amorphous SiO₂ (a model of SiOCH), with 2.8 Si–CH₃ and 1.4 OH per nm²", "note": "This is one patch of 1.5 nm² of one glass, whose sites differ from each other and from other patches'. It has strained small rings, and hollows about 5 Å deep. Its methyls are all on top, where a real low-k film also has them inside, and often pores.", "slab's_band_edges_from_the_vacuum_eV": {"r²SCAN+rVV10": {"highest_filled": -7.73, "lowest_empty": -1.43}, "HSE06-D3(BJ)": {"highest_filled": -8.57, "lowest_empty": -1.24}}}}, "precursor_on_the_clean_surfaces": {"W(110)": {"cell": "1.13 nm², 64 atoms before the gas, 3×3 k-points and 510 eV", "doubts": ["Some of these results are doubtful; see the notes after them."], "whole_molecule": {"held_by": "4 bonds between its Ru and the face's W and 10 bonds between its C and the face's W", "shortest_distances_Å": {"its Ru to the face's W": 2.47, "its C to the face's W": 2.15}, "its_most_stretched_bond": "Ru–C, by 53%", "bader_charge_of_the_bound_molecule_e": -2.19, "binding_energy_eV": {"r²SCAN+rVV10": -4.36, "rev-vdW-DF2": -3.82, "optB88-vdW": -3.54, "spread": "0.82 eV (19%)"}, "vibrations": "calculated"}, "fastest_reaction_by_r²SCAN+rVV10_at_250_C": {"equation": "Ru(EtCp)₂ → C₁₄H₁₇Ru* + H*, by C–H scission", "doubts": ["Some of these results are doubtful; see the notes after them."], "sort": "scission of one of its C–H bonds", "lengths_at_its_top_Å": {"C–H, parting": 1.49}, "bader_charge_of_the_gas's_atoms_at_its_end_e": -2.66, "vibrations": "calculated", "log10_prefactor_per_second_at_250_C": 13.3, "notes_on_the_results": {"doubts": ["On its path the molecule comes near its periodic image, so the values include that contact."]}}, "log10_rate_of_the_fastest_reaction_per_site_per_second": {"r²SCAN+rVV10": [4.2, 4.1, 4.1], "rev-vdW-DF2": [4.2, 4.1, 4.1], "optB88-vdW": [4.2, 4.1, 4.1], "spread": [0.0, 0.0, 0.0]}, "other_reactions": [{"equation": "Ru(EtCp)₂ → Ru(EtCp)* + EtCp*", "doubts": ["Some of these results are doubtful; see the notes after them."], "notes_on_the_results": {"doubts": ["At 250 °C its product mostly falls back.", "One of its bonds parts where no saddle was located, so its saddle is that of another stage.", "On its path the molecule comes near its periodic image, so the values include that contact."]}}], "notes_on_the_results": {"doubts": ["The bound molecule comes within 2.7 Å of its periodic image, so its energy includes that contact.", "The bound molecule has a bond far longer than in the gas (Ru–C, by 53%), so it's only loosely called whole. Its binding, and the barriers that count from it, are those of a molecule that has already opened or partly come apart."]}}, "SiOCH": {"cell": "1.45 nm², 109 atoms before the gas, 1×1 k-points and 540 eV", "whole_molecule": {"held_by": "no bond or hydrogen bond, going by distances", "shortest_distances_Å": {"its C to the face's H": 2.1}, "bader_charge_of_the_bound_molecule_e": 0.03, "binding_energy_eV": {"r²SCAN+rVV10": -0.84, "rev-vdW-DF2": -0.77, "optB88-vdW": -1.1, "HSE06-D3(BJ)": -0.97, "ωB97M-V": -0.9, "spread": "0.33 eV (39%)"}, "vibrations": "calculated", "desorption": {"log10_prefactor_per_second_at_250_C": 17.3, "log10_rate_constant_per_second": {"r²SCAN+rVV10": [8.6, 10.3, 11.4], "rev-vdW-DF2": [9.3, 10.9, 11.9], "optB88-vdW": [5.5, 7.8, 9.3], "HSE06-D3(BJ)": [7.0, 9.0, 10.3], "ωB97M-V": [7.8, 9.6, 10.8], "spread": [3.8, 3.1, 2.6]}}}, "fastest_reaction_by_r²SCAN+rVV10_at_250_C": {"equation": "O–H* + Ru(EtCp)₂ → O–Ru(EtCp)* + EtCpH", "doubts": ["Some of these results are doubtful; see the notes after them."], "sort": "exchange of its EtCp with the face's O–H", "lengths_at_its_top_Å": {"O–H, parting": 1.24, "H–C, forming": 1.35, "Ru–O, forming": 2.17}, "reaction_energy_with_the_by_product_in_the_gas_eV": {"r²SCAN+rVV10": 1.98, "rev-vdW-DF2": 1.89, "optB88-vdW": 1.57, "HSE06-D3(BJ)": 1.96, "ωB97M-V": 2.02, "spread": "0.45 eV (23%)"}, "desorption_barrier_of_the_by_product_eV": {"r²SCAN+rVV10": 1.73, "rev-vdW-DF2": 1.62, "optB88-vdW": 1.71, "HSE06-D3(BJ)": 1.57, "ωB97M-V": 1.57, "spread": "0.16 eV (9%)"}, "vibrations": "calculated", "log10_prefactor_per_second_at_250_C": 12.2, "notes_on_the_results": {"doubts": ["A stretch of its way has no located saddle, and a higher one may lie there."]}}, "log10_rate_of_the_fastest_reaction_per_site_per_second": {"r²SCAN+rVV10": [-18.6, -14.5, -11.5], "rev-vdW-DF2": [-17.8, -13.6, -10.9], "optB88-vdW": [-13.9, -10.6, -8.3], "HSE06-D3(BJ)": [-18.7, -14.3, -11.4], "ωB97M-V": [-19.5, -15.1, -12.5], "spread": [5.6, 4.5, 4.2]}}}, "inhibitor_on_the_clean_surfaces": {"W(110)": {"cell": "1.13 nm², 64 atoms before the gas, 3×3 k-points and 540 eV", "whole_molecule": {"held_by": "2 bonds between its O and the face's W and 4 bonds between its C and the face's W", "shortest_distances_Å": {"its O to the face's W": 2.07, "its C to the face's W": 2.24}, "its_most_stretched_bond": "C–O, by 20%", "bader_charge_of_the_bound_molecule_e": -1.05, "binding_energy_eV": {"r²SCAN+rVV10": -2.76, "rev-vdW-DF2": -2.35, "optB88-vdW": -2.26, "spread": "0.50 eV (18%)"}, "vibrations": "calculated", "desorption": {"log10_prefactor_per_second_at_250_C": 18.8, "log10_rate_constant_per_second": {"r²SCAN+rVV10": [-13.9, -7.7, -3.4], "rev-vdW-DF2": [-9.1, -3.8, -0.2], "optB88-vdW": [-8.0, -2.9, 0.6], "spread": [5.9, 4.8, 4.0]}}}, "fastest_reaction_by_r²SCAN+rVV10_at_250_C": {"equation": "butanal → C₄H₇O* + H*, by C–H scission", "doubts": ["Some of these results are doubtful; see the notes after them."], "sort": "scission of one of its C–H bonds", "lengths_at_its_top_Å": {"C–H, parting": 1.56}, "bader_charge_of_the_gas's_atoms_at_its_end_e": -1.64, "barrier_eV": {"r²SCAN+rVV10": 0.34, "rev-vdW-DF2": 0.33, "optB88-vdW": 0.36, "spread": "0.03 eV (9%)"}, "top_eV": {"r²SCAN+rVV10": -2.42, "rev-vdW-DF2": -2.02, "optB88-vdW": -1.9, "spread": "0.52 eV (21%)"}, "reaction_energy_eV": {"r²SCAN+rVV10": -3.08, "rev-vdW-DF2": -2.65, "optB88-vdW": -2.55, "spread": "0.53 eV (17%)"}, "vibrations": "calculated", "log10_prefactor_per_second_at_250_C": 13.2, "notes_on_the_results": {"doubts": ["By r²SCAN+rVV10 at 250 °C its H could return within a second, so its rate holds only if that H is carried off.", "Its reaction energy is that of a lower form of the product, to which no way was calculated."]}}, "log10_rate_of_the_fastest_reaction_per_site_per_second": {"r²SCAN+rVV10": [5.5, 5.4, 5.4], "rev-vdW-DF2": [5.5, 5.4, 5.4], "optB88-vdW": [5.5, 5.4, 5.4], "spread": [0.0, 0.0, 0.0]}}, "SiOCH": {"cell": "1.45 nm², 109 atoms before the gas, 1×1 k-points and 540 eV", "whole_molecule": {"held_by": "1 hydrogen bond between its O and the face's H", "shortest_distances_Å": {"its O to the face's H": 1.72}, "bader_charge_of_the_bound_molecule_e": 0.03, "binding_energy_eV": {"r²SCAN+rVV10": -0.84, "rev-vdW-DF2": -0.8, "optB88-vdW": -1.0, "HSE06-D3(BJ)": -0.9, "ωB97M-V": -0.87, "spread": "0.20 eV (24%)"}, "vibrations": "calculated", "desorption": {"log10_prefactor_per_second_at_250_C": 17.4, "log10_rate_constant_per_second": {"r²SCAN+rVV10": [8.7, 10.3, 11.5], "rev-vdW-DF2": [9.2, 10.8, 11.8], "optB88-vdW": [6.7, 8.8, 10.1], "HSE06-D3(BJ)": [8.0, 9.8, 11.0], "ωB97M-V": [8.3, 10.1, 11.2], "spread": [2.5, 2.0, 1.7]}}}, "fastest_reaction_by_r²SCAN+rVV10_at_250_C": {"equation": "O–H* + butanal → O–(butanal·H)*", "sort": "addition of the face's O–H across its C=O bond", "lengths_at_its_top_Å": {"O–H, parting": 1.73, "H–O, forming": 1.01, "C–O, forming": 2.22}, "bader_charge_of_the_gas's_atoms_at_its_end_e": 0.02, "barrier_eV": {"r²SCAN+rVV10": 1.69, "rev-vdW-DF2": 1.59, "optB88-vdW": 1.61, "HSE06-D3(BJ)": 1.81, "ωB97M-V": 1.83, "spread": "0.24 eV (14%)"}, "top_eV": {"r²SCAN+rVV10": 0.85, "rev-vdW-DF2": 0.79, "optB88-vdW": 0.6, "HSE06-D3(BJ)": 0.91, "ωB97M-V": 0.96, "spread": "0.36 eV (42%)"}, "reaction_energy_eV": {"r²SCAN+rVV10": -0.83, "rev-vdW-DF2": -0.73, "optB88-vdW": -0.87, "HSE06-D3(BJ)": -0.9, "ωB97M-V": -0.85, "spread": "0.17 eV (20%)"}, "vibrations": "calculated", "log10_prefactor_per_second_at_250_C": 12.2}, "log10_rate_of_the_fastest_reaction_per_site_per_second": {"r²SCAN+rVV10": [-11.2, -9.1, -8.0], "rev-vdW-DF2": [-10.6, -8.6, -8.6], "optB88-vdW": [-8.3, -6.9, -7.5], "HSE06-D3(BJ)": [-12.0, -9.7, -8.2], "ωB97M-V": [-12.6, -10.2, -8.6], "spread": [4.3, 3.3, 1.1]}, "other_reactions": [{"equation": "butanal → C₄H₈O(CH₃)*, with what it took from the face in brackets", "r²SCAN+rVV10": {"reaction_energy_eV": -1.7}}]}}, "inhibitor_layers": {"W(110)": {"form": "a layer of C₄H₇O from butanal, held by O–W and C–W bonds (butanal → C₄H₇O* + ½ H₂)", "height_Å": 5.2, "bonds_to_the_face": {"C–W": {"mean_Å": 2.38}, "O–W": {"for_each_molecule": 1.5, "mean_Å": 2.09}}, "share_of_the_face_hidden_from_above": 0.92, "widest_opening_from_above_Å": 1.2, "widest_opening_with_one_missing_Å": 2.7, "energy_of_adding_the_first_eV": {"r²SCAN+rVV10": -2.32, "rev-vdW-DF2": -2.05, "optB88-vdW": -1.98, "spread": "0.34 eV (15%)"}, "loss_by_H₂": {"equation": "C₄H₇O* + H₂ → butanal + H*", "doubts": ["Some of these results are doubtful; see the notes after them."], "top_eV": {"r²SCAN+rVV10": 1.06, "rev-vdW-DF2": 1.09, "optB88-vdW": 1.08, "spread": "0.03 eV (3%)"}, "reaction_energy_with_the_by_product_in_the_gas_eV": {"r²SCAN+rVV10": 1.38, "rev-vdW-DF2": 1.34, "optB88-vdW": 1.43, "spread": "0.09 eV (7%)"}, "the_same_with_the_product_settled_to_a_lower_form_which_the_rates_do_not_use_eV": {"r²SCAN+rVV10": 1.15, "rev-vdW-DF2": 1.12, "optB88-vdW": 1.2, "spread": "0.08 eV (7%)"}, "vibrations": "calculated", "notes_on_the_results": {"doubts": ["Its saddle is very loose, or another motion's.", "The layer is crowded, in that its weakest molecule gains 0.4 eV less than a lone one in r²SCAN+rVV10. Any one molecule's loss can relieve that, so a fast loss may only thin the layer."]}}}, "SiOCH": {"no_layer": "No layer was built, since by r²SCAN+rVV10 the whole molecule leaves within a second even at 100 °C, and no reaction that was found would leave a lasting product within an hour at 1 kPa and up to 400 °C."}}, "precursor_on_a_full_layer": {"W(110)": {"cell": "1.48 nm², with 156 atoms in the slab and its layer, 2×2 k-points and a cutoff of 540 eV", "whole_molecule": {"held_by": "no bond or hydrogen bond, going by distances", "shortest_distances_Å": {"its H to an inhibitor's H": 2.0}, "height_of_its_Ru_above_the_undisturbed_layer's_highest_heavy_atom_Å": 2.8, "bader_charge_of_the_bound_molecule_e": 0.01, "binding_energy_eV": {"r²SCAN+rVV10": -0.68, "rev-vdW-DF2": -0.57, "optB88-vdW": -0.88, "spread": "0.31 eV (46%)"}, "vibrations": "estimated", "desorption": {"log10_prefactor_per_second_at_250_C": 18.2, "log10_rate_constant_per_second": {"r²SCAN+rVV10": [11.5, 12.8, "at once"], "rev-vdW-DF2": [12.8, "at once", "at once"], "optB88-vdW": [9.1, 10.8, 12.0], "spread": [3.7, null, null]}}}, "fastest_reaction_by_r²SCAN+rVV10_at_250_C": {"equation": "Ru(EtCp)₂ → C₁₄H₁₇Ru* + H*, by C–H scission", "doubts": ["Some of these results are doubtful; see the notes after them."], "sort": "scission of one of its C–H bonds", "lengths_at_its_top_Å": {"C–H, parting": 1.57}, "barrier_eV": {"r²SCAN+rVV10": 2.19, "rev-vdW-DF2": 2.26, "optB88-vdW": 2.41, "spread": "0.22 eV (10%)"}, "reaction_energy_eV": {"r²SCAN+rVV10": 0.68, "rev-vdW-DF2": 0.99, "optB88-vdW": 0.83, "spread": "0.31 eV (46%)"}, "vibrations": "estimated", "log10_prefactor_per_second_at_250_C": 12.6, "notes_on_the_results": {"doubts": ["By r²SCAN+rVV10 at 250 °C its H could return within a second, so its rate holds only if that H is carried off."]}}, "log10_rate_of_the_fastest_reaction_per_site_per_second": {"r²SCAN+rVV10": [-17.7, -14.7, -12.6], "rev-vdW-DF2": [-19.8, -16.4, -14.0], "optB88-vdW": [-17.9, -14.8, -12.7], "spread": [2.1, 1.7, 1.4]}}}, "precursor_on_a_layer_with_one_molecule_missing": {"W(110)": {"cell": "1.48 nm², with 144 atoms in the slab and its layer, 2×2 k-points and a cutoff of 540 eV", "not_searched": ["No further reaction was searched, since in the learned potential the precursor reacts freely with the face itself."], "whole_molecule": {"held_by": "no bond or hydrogen bond, going by distances", "shortest_distances_Å": {"its H to the face's W": 2.86}, "height_of_its_Ru_above_the_undisturbed_layer's_highest_heavy_atom_Å": 0.8, "bader_charge_of_the_bound_molecule_e": 0.01, "binding_energy_eV": {"r²SCAN+rVV10": -0.98, "rev-vdW-DF2": -0.82, "optB88-vdW": -1.1, "spread": "0.28 eV (29%)"}, "vibrations": "estimated", "desorption": {"log10_prefactor_per_second_at_250_C": 18.2, "log10_rate_constant_per_second": {"r²SCAN+rVV10": [7.9, 9.9, 11.2], "rev-vdW-DF2": [9.8, 11.5, 12.5], "optB88-vdW": [6.4, 8.7, 10.2], "spread": [3.4, 2.8, 2.3]}}}, "fastest_reaction_by_r²SCAN+rVV10_at_250_C": {"equation": "Ru(EtCp)₂ → C₁₄H₁₇Ru* + H*, by C–H scission", "doubts": ["Some of these results are doubtful; see the notes after them."], "sort": "scission of one of its C–H bonds", "lengths_at_its_top_Å": {"C–H, parting": 1.5}, "barrier_eV": {"r²SCAN+rVV10": 0.67, "rev-vdW-DF2": 0.79, "optB88-vdW": 0.91, "spread": "0.24 eV (36%)"}, "top_eV": {"r²SCAN+rVV10": -0.31, "rev-vdW-DF2": -0.02, "optB88-vdW": -0.19, "spread": "0.29 eV (94%)"}, "reaction_energy_eV": {"r²SCAN+rVV10": -1.15, "rev-vdW-DF2": -0.78, "optB88-vdW": -0.97, "spread": "0.37 eV (32%)"}, "vibrations": "estimated", "log10_prefactor_per_second_at_250_C": 12.6, "notes_on_the_results": {"doubts": ["By r²SCAN+rVV10 at 250 °C its H could return within a second, so its rate holds only if that H is carried off."]}}, "log10_rate_of_the_fastest_reaction_per_site_per_second": {"r²SCAN+rVV10": [3.8, 2.9, 2.2], "rev-vdW-DF2": [0.6, 0.2, -0.1], "optB88-vdW": [2.6, 1.8, 1.3], "spread": [3.2, 2.7, 2.3]}}}, "comparison": {"about": "These are calculated steps on ideal slabs, and no forecast of whether or where a film grows, even where the methods agree. A rule that we built on such steps called 22 of 50 published cases of selective deposition rightly (44%), where always saying “no selectivity” gets 25. What follows comes from the same states as the rates above. The precursor's uptake is how often an empty site gains it for at least a second. Where the bound molecule stays that long, every collision is assumed to count, less any that a calculated saddle before that state turns back. Otherwise it's the collisions times the chance of its likeliest reaction that leaves its central atom there. It has a range where a product can fall back or carry that atom off, or where the whole molecule, if it ignored its neighbours, would fill most sites but leaves within a second, as the further step that uses that state up takes a second or no time. Where r²SCAN+rVV10 has a by-product leave within that second, its calculated exit is the further step, and gives no range. By our own criterion the inhibitor stays where a lone molecule takes the layer's form within 100 s at 100 Pa, and then can't return to the gas within a second. A form that loses an H to a metal, or an acidic one to a bare metallic nitride's N or a metal's adsorbed O (whose hop to the metal is assumed), stays instead unless it's over 0.2 eV uphill in free energy, with that H adsorbed or gone as H₂ at 0.1 Pa, and always where we lack the H's energy. The layer is then taken to be complete, unless heat removes one of its molecules, or takes one over the top of a scission on a metal (other than a β hydrogen's), within a second, which may only thin it, and the precursor then has no rate. Nor has it where a form that wouldn't last crosses such a top, or loses one of two fragments other than H, sooner than it returns to the gas. Otherwise, where no form stays the surface is taken to be clean, though a few molecules may still break there, and where only another form does, whose layer wasn't calculated, the precursor has no rate. A layer is full by our own cut-off on what a further molecule gains, and a missing molecule's site is as it was before the inhibitor came. Further bonds, cross-links and reactions of a molecule's leftover ligands are left out, and only a few sorts of loss were searched. A form that has given off a by-product is assumed not to return, though on a hydroxylated oxide it might, by taking a neighbouring OH's proton.", "the_inhibitor's_fate": {"W(110)": {"note": "These leave out its decomposition, which has no calculated rate.", "r²SCAN+rVV10": ["stays unless it decomposes", "stays unless it decomposes", "stays unless it decomposes"], "rev-vdW-DF2": ["stays unless it decomposes", "stays unless it decomposes", "stays unless it decomposes"], "optB88-vdW": ["stays unless it decomposes", "stays unless it decomposes", "stays unless it decomposes"]}, "SiOCH": {"r²SCAN+rVV10": ["reacts too slowly to stay", "reacts too slowly to stay", "reacts too slowly to stay"], "rev-vdW-DF2": ["reacts too slowly to stay", "reacts too slowly to stay", "reacts too slowly to stay"], "optB88-vdW": ["reacts too slowly to stay", "reacts too slowly to stay", "reacts too slowly to stay"], "HSE06-D3(BJ)": ["reacts too slowly to stay", "reacts too slowly to stay", "reacts too slowly to stay"], "ωB97M-V": ["reacts too slowly to stay", "reacts too slowly to stay", "reacts too slowly to stay"]}}, "log10_of_the_precursor's_uptake_on_W(110)_over_that_on_SiOCH": {"without the inhibitor": {"r²SCAN+rVV10": ["18.8 to 22.8", 18.6, 15.6], "rev-vdW-DF2": ["19.1 to 22.0", 17.8, 15.0], "optB88-vdW": ["14.4 to 18.1", 14.7, 12.4], "spread": [4.7, 3.9, 3.2]}}, "at_250_C": {"the inhibitor": "By r²SCAN+rVV10, on W(110) the inhibitor stays unless it decomposes, and on SiOCH it reacts too slowly to stay. On W(110) no rate is given for the layer's loss by heat.", "without the inhibitor": "By r²SCAN+rVV10, on W(110) the precursor binds by 4.4 eV and stays, and is assumed to be taken up at every collision, which is an upper limit, as any barrier on its way in is left out. On W(110) its bound state already has a bond far longer than in the gas, and so is partly reacted. On SiOCH the precursor is taken up by reacting (O–H* + Ru(EtCp)₂ → O–Ru(EtCp)* + EtCpH), at under 10^-10 s⁻¹. On SiOCH part of that reaction's way has no calculated top, so the rate may be too high. Its calculated uptake is at least tenfold faster on W(110) by all 3 methods."}}, "run_times": {"about": "Measured hours of all the calculations that this pair draws on, most of which other records share. A card is a GPU.", "programs": ["dft", "dft", "PET-MAD-S 1.6.0", "simple-dftd3 1.7"], "r²SCAN+rVV10": {"core_hours": 992.37, "card_hours": 0.51}, "rev-vdW-DF2": {"core_hours": 134.07}, "optB88-vdW": {"core_hours": 144.59}, "HSE06-D3(BJ)": {"core_hours": 0.17, "card_hours": 0.06}, "ωB97M-V": {"core_hours": 0.41, "card_hours": 0.14}, "searches, and other runs": {"core_hours": 386.4, "card_hours": 0.19}}}